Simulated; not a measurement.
{"formula": "Rb3Na3CaBr8", "space_group": "R-3m", "property": "electric field gradients and quadrupole couplings", "method": {"name": "r²SCAN+rVV10", "program": "dft", "known_error": "In our tests on 74 crystals, 83 quadrupole couplings of various elements lay typically 10% from the measured ones, and within 25% four times in five, though small ones can be far off."}, "notes": ["The gradients are for atoms at rest. Vzz is the tensor's principal value of largest size. A coupling is the size of eQVzz/h, for the isotope's tabulated quadrupole moment Q (Stone, IAEA, INDC(NDS)-0833, 2021). A site's number counts its element's sites in the structure's order.", "The remaining notes are on the crystal's structure and ground state.", "The gap of a halide in r²SCAN+rVV10 is typically 25 to 35% too narrow, by our tests."], "structure": {"cell": {"a": 8.656, "c": 23.414}, "sites": [["Rb", "9d", 0.5, 0, 0.5], ["Na", "9e", 0.5, 0, 0], ["Ca", "3a", 0, 0, 0], ["Br", "6c", 0, 0, 0.2636], ["Br", "18h", 0.1618, 0.8382, 0.0683]], "relaxed_in": "r²SCAN+rVV10", "starting_structure": "a calculated one from the Alexandria database"}, "values": {"sites": {"Rb": {"Vzz_1e21_V_per_m2": -4.14, "asymmetry": 0.32, "isotope": "87Rb", "quadrupole_coupling_size_MHz": 13.4, "highest_NQR_line_MHz": 6.79}, "Na": {"Vzz_1e21_V_per_m2": 0.179, "asymmetry": 0.2, "isotope": "23Na", "quadrupole_coupling_size_MHz": 0.45, "highest_NQR_line_MHz": 0.227}, "Ca": {"Vzz_1e21_V_per_m2": 0.54, "asymmetry": 0.0, "isotope": "43Ca", "quadrupole_coupling_size_MHz": 0.528, "highest_NQR_line_MHz": 0.113}, "Br1": {"Vzz_1e21_V_per_m2": 1.29, "asymmetry": 0.0, "Vzz_axis": "along c", "isotope": "79Br", "quadrupole_coupling_size_MHz": 9.63, "highest_NQR_line_MHz": 4.81}, "Br2": {"Vzz_1e21_V_per_m2": 2.03, "asymmetry": 0.62, "Vzz_axis": "at 18° to its shortest bond (to Ca)", "isotope": "79Br", "quadrupole_coupling_size_MHz": 15.2, "highest_NQR_line_MHz": 8.06}}}, "ground_state": {"method": "r²SCAN+rVV10", "program": "dft", "energy_above_hull_meV_per_atom": 35, "magnetic_order": "none"}, "notes_on_the_results": {"notes": ["By Löwdin's projections, Br1's p orbital along the axis of Vzz holds 1.92 electrons, and the two across it 1.93 each on average; Br2's p orbital along the axis of Vzz holds 1.87 electrons, and the two across it 1.91 each on average. These counts move charge from anions to cations, so they compare only between sites with like neighbours, and to about 0.03 electron. In our tests an imbalance of under 0.2 electron followed the gradient poorly."]}, "run_times": {"this_property": ["r²SCAN+rVV10 single point with electric field gradients (15 atoms, 108 k-points): 6 s on 16 vCPUs (Intel Xeon).", "r²SCAN+rVV10 single point (15 atoms, 108 k-points): 13 s on 16 vCPUs (Intel Xeon).", "Together these used 5.1 vCPU-minutes."]}}